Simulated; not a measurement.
{"formula": "KDyS2", "space_group": "R-3m", "property": "point defect", "of": {"defect": "Ba on K's site"}, "method": {"name": "HSE06 supercell at one k-point, with the atoms held where r²SCAN+rVV10 left them after a search in PBEsol, and corrected for its size", "program": "VASP 6.6.1, with our DFT code for the band gap and the permittivities, and pydefect 0.10.1 for the correction"}, "notes": ["Charges from +1 to −1 were calculated, in a supercell of 48 atoms whose images lie 11.1 Å apart. There, at one mean-value k-point, away from Γ, VASP relaxed ten defect structures with PBEsol, and then, with r²SCAN+rVV10, the best at each charge that the defect held. A relaxation stops, often at its first step in the second functional, once it is predicted to gain under 4 meV more in the first or 8 meV in the second, and that gain is counted. One that runs out of steps may have up to 50 meV left. The size correction (after Kumagai and Oba) uses a static permittivity of 6.9 to 13.2 by axis.", "Only the nearest neighbours are listed, so longer bonds may be left out.", "The remaining notes are on the crystal's structure and ground state.", "Dy is calculated as trivalent, with its 4f electrons held in the core, so their moment and levels are left out. Its PAW file is pslibrary's, regenerated with an added f projector that was set by agreement with VASP.", "The gap in r²SCAN+rVV10 is usually too narrow, but the 4f levels that are left out, above all Pr's and Tb's, can really lie inside a wide gap, and make the real one narrower still."], "caution": "Some of these results are doubtful; see the notes after them.", "structure": {"cell": {"a": 4.016, "c": 21.791}, "sites": [["K", "3a", 0, 0, 0], ["Dy", "3b", 0, 0, 0.5], ["S", "6c", 0, 0, 0.2347]], "relaxed_in": "r²SCAN+rVV10", "starting_structure": "a measured one from the Crystallography Open Database"}, "values": {"host_band_gap_eV": 3.22, "stable_charges": [1, 0], "transition_levels": [{"charges": "+1/0", "above_valence_band_eV": 3.15, "below_conduction_band_eV": 0.06, "kind": "shallow donor"}]}, "ground_state": {"method": "r²SCAN+rVV10", "program": "our DFT code", "energy_above_hull_meV_per_atom": 0, "magnetic_order_without_4f_moments": "none"}, "notes_on_the_results": {"notes": ["VASP then ran HSE06 on two of the defect's structures and on the perfect cell, with the atoms held. Those are the states that were stable in r²SCAN or might become so, and the hybrid hasn't tested any other charge. The valence-band top is the perfect cell's highest level, moved by r²SCAN's step from its k-point to the true top, and the gap of 3.2 eV is HSE06's by our DFT code. The 4f electrons of Dy are held in the core, so any band edge, level or trapping that they would bring is left out.", "As the Fermi level rises through the gap, the defect's charge goes from +1 to 0. (+1/0) is shallow: no deeper state of its electron was found, and a hydrogen-like model with a calculated band mass of 0.53 free-electron masses binds it by roughly 0.064 eV. No negative state was found to be stable in the gap.", "Counting from the valence-band top, the study from r²SCAN+rVV10's energies, in the same gap, has (+1/0) shallow, about 0.064 eV from the conduction-band bottom by a hydrogen-like model.", "At a charge of +1, it has 6 S at 3.14 Å, where K had 6 S at 3.16 Å.", "In HSE06 some of the charge is in a band at a charge of 0, so that state is left out.", "At a charge of −1 the extra electrons spread widely from each of the search's usual starting structures that settled in PBEsol, whose conduction band lies too low. So four distorted starting structures were relaxed again at a k-point where that band lies 0.28 eV higher. None gave a settled structure with those electrons localised in the gap. A DX centre isn't ruled out.", "These further numbers aren't settled. A state at a charge of 0 isn't counted, since some of the charge is in a band. If it is counted, then by HSE06's own states, at +1 and 0, (+1/0) lies 0.12 eV below the conduction-band bottom. The energy of so spread an electron depends on the cell. At its one k-point, the perfect crystal's lowest empty level lies 0.25 eV above the conduction-band bottom, and the electron gains up to 0.11 eV by exchange with itself.", "A shallow level's depth isn't the hybrid's own, since the model takes its mass and permittivity from the study in r²SCAN. HSE06 often makes so wide a gap too narrow, by a few tenths of an eV or, in the widest, by over 2 eV, so levels may lie further from one edge or both than is given, and one just inside the true gap may be missed.", "The remaining notes are on the crystal's structure and ground state.", "Learned potentials relaxed some other structures of this formula and put them higher, and DFT didn't calculate them, so one may still be lower."], "on_the_method": {"known_error": "Twenty donors' levels were 0.13 eV from measured ones on average, but the eight deeper than 0.1 eV were 0.3 off and the worst 1.2."}}, "run_times": {"this_property": ["Our DFT code, r²SCAN single point, 2 runs (4 atoms): 6 s (108 k-points) and 8 s (400 k-points) on 4 vCPUs (AMD EPYC).", "Our DFT code, r²SCAN single point with band energies, 3 runs (4 atoms): from 6 s (108 k-points, bands at 8 k-points) to 8 s (108 k-points, bands at 68 k-points) on 4 vCPUs (AMD EPYC), summing to 20 s.", "Our DFT code, HSE06 single point (4 atoms, 108 k-points): 11 s on 16 vCPUs (AMD EPYC).", "Our DFT code, r²SCAN DFPT Γ-point phonons, permittivity and Born charges with their ground state (4 atoms, 108 k-points, 256-point k-mesh for the field's response in a reduced basis, 400-point k-mesh for the sum of the electric susceptibility): 2.8 min on 4 vCPUs (AMD EPYC).", "pydefect, finite-size charge corrections, 10 runs: 2 to 3 s each on 4 vCPUs (AMD EPYC), summing to 21 s.", "Its runs, timed or not, include those on the perfect crystal, and the semilocal search for the defect's structures."]}}